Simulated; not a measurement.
{"formula": "MgMn4Cr2O12", "space_group": "C2", "property": "refractive index and optical absorption", "method": {"name": "r²SCAN+U+rVV10 by independent particles, moved to HSE06's gap, without excitons, local fields, phonons or spin–orbit coupling", "program": "dft", "known_error": "We have no test on magnets, and in our tests on 54 other crystals with direct gaps over 1.2 eV, it missed the refractive index measured below the gap by 3% on average."}, "notes": ["In a magnet one shift for all transitions is crude, and those within an ion's own shell, which colour many such crystals, are missing. Local fields would lower the index and the absorption most for light polarised perpendicular to its layers. In our tests on four layered semiconductors, that index less the one within the layers was 0.2 to 0.6 too high, so a large birefringence may be half the real one, and a small one many times too small or of the wrong sign.", "The onsets share the error of HSE06's gap. In our tests on 44 magnetic insulators of 3d metals, HSE06 missed the measured gap, mostly an edge of absorption, by 0.7 eV on average, and was usually too wide.", "Coordinates of k are in the reciprocal axes of the conventional cell.", "The remaining notes are on the crystal's structure and ground state.", "In our tests on oxides, the gap in r²SCAN with a U missed measured ones by 0.5 eV on average, and was about as often too wide as too narrow.", "r²SCAN+U+rVV10 can choose the wrong magnetic order, or give one to a crystal that really has none."], "caution": "The crystal's structure or ground state is in some doubt; see the notes after the results.", "values": {"refractive_index_at_long_wavelengths": 2.32, "electronic_permittivity": 5.38, "refractive_index_at_589_nm": 2.47, "refractive_index_at_589_nm_by_polarisation": {"perpendicular to the ab plane": 2.14, "along b": 2.61, "along a": 2.62}, "birefringence_at_long_wavelengths": 0.402, "birefringence_at_589_nm": 0.484, "abbe_number": 9.5, "onset_of_direct_absorption_at_1_per_μm_eV": 2.91, "onset_above_band_gap_eV": 0.16, "onset_of_direct_absorption_at_10_per_μm_eV": 3.04, "direct_absorption_at_589_nm_per_μm": 0, "efficiency_of_an_ideal_solar_cell_0.5_μm_thick_by_direct_absorption_percent": 5.3}, "structure": {"cell": {"a": 8.642, "b": 4.972, "c": 9.574, "beta": 99.12}, "sites": [["Mg", "2a", 0, 0.0813, 0], ["Mn", "4c", 0.0427, 0.4175, 0.2643], ["Mn", "4c", 0.1248, 0.9147, 0.7358], ["Cr", "4c", 0.2106, 0.9147, 0.2669], ["O", "4c", 0.0192, 0.7597, 0.154], ["O", "4c", 0.1014, 0.5878, 0.6378], ["O", "4c", 0.1337, 0.2393, 0.8465], ["O", "4c", 0.0541, 0.0881, 0.3633], ["O", "4c", 0.2265, 0.5704, 0.3627], ["O", "4c", 0.3174, 0.7499, 0.8461]], "relaxed_in": "r²SCAN+U+rVV10 (U = 1.7 eV on Mn and 1 eV on Cr)", "starting_structure": "a calculated one from the Materials Project"}, "ground_state": {"method": "r²SCAN+U+rVV10", "program": "dft", "energy_above_hull_meV_per_atom": 90, "magnetic_order": "ferromagnetic", "kind_of_order_is_decided_in_this_method": false}, "notes_on_the_results": {"notes": ["Every transition is moved up by 1.29 eV, which makes the least direct gap 2.90 eV, as in HSE06. The band gap in HSE06 is 2.75 eV, and without phonons nothing is absorbed between the two.", "The transition across r²SCAN+U+rVV10's least direct gap, at a point near k = (0, 0.51, 0), is weak: its Kane energy 2|p|²/m is 0.07 eV, as a mean over polarisations. The first transition at that point whose mean Kane energy is 1 eV or more lies 2.80 eV higher.", "The polarisations' onsets lie close together: their spread, from where one reaches 1 per μm to where all do, is 0.03 eV.", "Up to 10 eV, the mean ε₂, smoothed by 0.1 eV, has peaks of 3.4 at 3.7 eV, 3.6 at 4.3 eV and 7.7 at 6.8 eV.", "Sunlight (AM1.5G) offers 3.5 mA/cm² above the band gap of 2.75 eV, of which a film 500 nm thick on a mirror, with no reflection at its front, absorbs 2.4 by direct transitions. With only the radiative loss of a perfect absorber with that gap, a film's efficiency would be 5.3%.", "The remaining notes are on the crystal's structure and ground state.", "The crystal's relaxation moved far from the starting structure.", "The magnetic order is undecided, since the lowest states are too close to rank with confidence.", "The gap depends on the order: in r²SCAN+U+rVV10 and on the same k-points, another state, with opposed spins and no net moment, has a gap that is 0.08 eV wider."]}, "run_times": {"this_property": ["HSE06 single point with band energies (19 atoms, 50 k-points, bands at 11 k-points, spin-polarised): 1.9 min on 16 vCPUs (AMD EPYC).", "r²SCAN+U+rVV10 single point with independent-particle optics (19 atoms, 200 k-points, 100-point k-mesh for the optics, 173 bands, k·p interpolation between the k-points, spin-polarised): 1.9 min on 16 vCPUs (AMD EPYC).", "r²SCAN+U+rVV10 single point with independent-particle optics (19 atoms, 200 k-points, 1 k-point for the optics, 56 empty bands, spin-polarised): 1.8 min on 16 vCPUs (AMD EPYC).", "Together these used 90 vCPU-minutes."]}}